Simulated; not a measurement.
{"material": "amorphous SiO₂/largely crystalline HfO₂ with an oxide layer of Tm, at 3.6×10¹⁴ cations/cm²", "family": "thinner and thicker dipole layers between amorphous silica and largely crystalline hafnia", "design": {"dopant": "Tm", "codopant": null, "share": 50, "cations": 4}, "added_cations_1e14_per_cm2": {"Tm": 3.63}, "method": "Learned potentials made this structure. NEP89 quenched the two films, and PET-MAD relaxed them, and then, with every mass set to 25 u, melted the middle of the stack at 5000 K, held it at 3200 K for 4.5 ps, cooled it to 1400 K in 9 ps and then to 100 K, and relaxed it. r²SCAN in our DFT code at 500 eV (PAW, Γ point, dipole correction) then relaxed it for up to 12 steps, towards 0.12 eV/Å. Atoms tagged 0 stayed where the potentials put them, and those tagged 2 moved as one body. The undoped stacks' and crystalline oxides' values were calculated beforehand in our DFT code, with the same PAW files. A threshold shift is the vacuum step of a blank, which is the same stack with a layer of HfO₂, less this stack's. The learned potential is poor for open 4f shells, so it melted Lu in place of Tm, and only the DFT relaxation tells the two apart. There Tm is trivalent, with its 4f electrons held in the core, so their levels are left out of the gap. The blank's layer has as many cations as this one. What HSE06 adds to the blank is taken from a blank with eight. No cell was tested for whether bonds still join the silica to the hafnia.", "check_against_measurements": "At this dose the method failed its check. With La, Al and Y, mean shifts from the blank were 0.165 V off, where predicting no shift gives 0.166, though the three came out in the measured order. From the stack with no layer, which wasn't the check's zero, they were 0.05 V off. The measured values were interpolated or scaled from other doses, and the other elements and quantities are unchecked at this one. No measured shift was compared for Tm.", "limits": "There is no silicon channel, gate metal or fixed charge, and the layer was put at the interface by hand. The potentials have no explicit long-range electrostatics. PET-MAD's energies favour large dipoles more than r²SCAN's do, so it probably exaggerates differences between layers. The slab's free faces can set its gap. The melt's height is fixed by an assumed volume for each oxide, which the added thickness mostly repeats.", "note": "This is one small glass. Its step scatters from glass to glass by 0.6 to 1.2 V, depending on the layer, so only the mean of many is a prediction. A state's shares are as our DFT code divides it among the atoms, and another division would give other shares.", "caution": "Some of these results are doubtful; see the notes after them.", "zero_of_the_shifts": "The blank only adds HfO₂ to HfO₂, which should shift nothing, yet its vacuum step lies 0.21 ± 0.05 V from that of the stack with no layer, for an unknown cause. So the zero of these shifts is unsure by about that much, and those from the blank were mostly more negative than the measured ones. This layer's mean shift is negative from the blank and positive from the stack with no layer, so the calculation doesn't show which way it moves a threshold.", "threshold_shift_of_all_cells_V": {"mean": -0.012, "standard_error": 0.068, "cells": 128, "mean_from_the_stack_with_no_layer": 0.201}, "r2SCAN": {"vacuum_step_hafnia_less_silica_eV": -0.599, "slab_gap_eV": 4.444, "highest_filled_state_shares": {"O": 0.95, "Si": 0.0, "Hf": 0.05, "Tm": 0.0}, "lowest_empty_state_shares": {"O": 0.48, "Si": 0.08, "Hf": 0.41, "Tm": 0.03}, "threshold_shift_V": -0.649, "largest_force_left_eV_per_angstrom": 0.456, "dopants": {"Tm": {"effective_coordination_number": 5.32, "oxygen_bond_angstrom": 2.204, "share_of_its_oxygens_on_Si": 0.7, "share_of_its_oxygens_on_Hf": 0.6}}, "Si_O_Si_bridges": 41, "oxygens_on_one_Si": 13, "O_O_bonds": 0}, "structure_from_the_learned_potentials": {"cell_angstrom": [10.5, 10.5, 28.0], "elements": "O O O O O O O O O O Si O O Si O Si O Si Si Si O O Si O Si Si O O O O O O O O O Si Si Si Si O O O O Si Si Si Si O O O O O O Si O Si Si Si O Si Si O O O Si O O O O O O O Hf O O Hf O O O Hf Hf O Hf O Hf Hf Hf Hf O Hf O O Hf O O O Hf Hf Hf O O O O O O O O O O O O Hf Hf O Hf Hf O O O Hf O O Hf O O O O O Hf O O O O O O Hf O O Hf O O O O Hf Tm Tm O O O O O O Tm Tm", "tags": "0000001010011001100101110011100000010111111100110101001010111010101111111112112222111122112121221122222111122212112212111111212121221221221122221111111111", "positions_angstrom": [[5.554, 1.892, 6.386], [6.562, 4.452, 5.878], [10.26, 9.547, 7.823], [0.335, 1.472, 8.942], [4.855, 10.169, 7.75], [3.696, 0.195, 5.41], [1.048, 5.165, 10.388], [0.95, 10.071, 5.496], [0.021, 8.625, 13.076], [6.982, 8.707, 7.851], [5.445, 3.518, 6.68], [0.994, 6.683, 14.726], [4.24, 0.042, 11.214], [2.313, 3.588, 6.314], [0.058, 5.784, 8.089], [4.814, 6.8, 10.158], [2.037, 0.882, 12.42], [0.138, 5.9, 6.474], [1.889, 1.726, 8.546], [3.808, 8.495, 14.644], [4.656, 7.613, 8.655], [1.695, 7.022, 12.149], [0.464, 7.044, 13.226], [7.759, 3.785, 10.062], [2.177, 0.62, 5.87], [10.296, 10.442, 9.152], [6.294, 3.333, 12.385], [9.991, 0.466, 12.956], [7.408, 1.382, 11.183], [8.821, 9.131, 5.792], [3.919, 3.954, 6.222], [5.776, 3.847, 8.27], [0.394, 7.495, 6.124], [2.238, 0.575, 7.478], [6.264, 9.827, 5.61], [4.868, 9.366, 12.14], [7.304, 8.705, 6.238], [3.205, 1.28, 11.424], [10.492, 6.106, 9.637], [7.754, 7.398, 15.235], [8.677, 0.2, 9.3], [6.078, 5.791, 10.022], [4.984, 7.915, 11.342], [2.215, 5.624, 11.461], [7.601, 5.665, 6.32], [6.919, 4.729, 9.074], [7.617, 10.416, 10.466], [2.312, 8.745, 15.244], [7.612, 5.646, 7.942], [3.497, 5.934, 10.509], [9.173, 5.46, 5.873], [8.347, 9.458, 11.561], [2.057, 3.175, 7.861], [10.387, 9.056, 6.28], [0.285, 9.816, 10.581], [5.102, 0.3, 6.266], [5.005, 2.97, 13.28], [5.566, 8.991, 8.616], [2.393, 4.663, 12.713], [9.884, 9.687, 11.962], [7.548, 2.958, 11.458], [7.103, 7.134, 5.783], [4.701, 4.229, 14.367], [1.957, 2.213, 5.447], [8.836, 4.87, 13.386], [1.336, 4.87, 5.964], [6.245, 9.703, 9.96], [9.594, 7.166, 10.244], [3.965, 2.531, 12.145], [9.819, 6.002, 12.791], [2.764, 1.69, 9.903], [6.061, 9.784, 13.127], [1.368, 2.567, 17.039], [7.218, 9.692, 17.109], [4.684, 4.319, 18.05], [1.214, 7.13, 21.058], [4.818, 9.22, 15.702], [7.994, 7.048, 18.803], [8.213, 5.764, 22.534], [9.964, 4.465, 22.163], [4.716, 1.881, 21.061], [4.716, 5.762, 22.53], [10.058, 5.145, 18.48], [7.994, 1.739, 18.752], [6.32, 6.045, 15.013], [8.402, 8.021, 16.981], [6.462, 9.714, 22.16], [6.466, 4.468, 22.161], [9.401, 4.21, 14.72], [6.415, 0.489, 18.491], [6.462, 8.241, 20.768], [1.434, 1.495, 18.746], [1.213, 1.879, 21.062], [1.24, 6.765, 18.823], [1.212, 8.57, 22.583], [8.212, 0.512, 22.538], [4.397, 8.135, 17.48], [8.009, 2.864, 17.038], [9.962, 9.716, 22.161], [2.965, 2.991, 20.777], [9.964, 2.991, 20.775], [8.211, 8.571, 22.58], [4.717, 3.321, 22.587], [3.584, 9.156, 13.199], [2.515, 9.056, 17.797], [4.872, 9.602, 18.664], [6.606, 4.368, 16.311], [4.71, 0.512, 22.533], [9.964, 8.241, 20.771], [2.964, 8.242, 20.771], [8.833, 3.46, 12.379], [8.213, 7.129, 21.056], [2.955, 5.391, 18.491], [9.955, 6.425, 17.01], [4.713, 7.13, 21.056], [2.965, 4.465, 22.163], [8.174, 1.59, 15.382], [1.214, 5.76, 22.531], [4.62, 6.779, 19.007], [6.414, 5.557, 18.425], [0.868, 1.534, 15.323], [3.29, 1.55, 16.826], [1.123, 7.732, 16.815], [1.381, 4.177, 18.522], [8.214, 3.322, 22.588], [8.094, 4.439, 18.491], [9.961, 5.712, 20.576], [5.174, 1.86, 14.475], [8.214, 1.879, 21.063], [4.721, 1.599, 19.033], [1.213, 3.319, 22.591], [2.956, 0.463, 20.576], [6.116, 1.721, 16.881], [2.964, 5.714, 20.577], [9.959, 0.463, 20.578], [3.116, 0.385, 18.51], [4.713, 8.57, 22.584], [6.461, 0.464, 20.577], [4.645, 3.044, 16.308], [4.405, 6.955, 14.512], [1.211, 0.511, 22.535], [6.465, 5.713, 20.573], [6.466, 2.992, 20.774], [2.962, 9.717, 22.161], [1.401, 10.382, 14.051], [6.476, 0.182, 15.054], [9.969, 3.318, 17.187], [6.001, 6.88, 16.943], [10.123, 8.982, 16.638], [2.696, 3.94, 16.201], [7.339, 5.426, 13.465], [3.011, 6.586, 16.839], [9.707, 2.196, 14.169], [2.77, 5.394, 14.635]]}, "structure_after_r2SCAN": {"cell_angstrom": [10.5, 10.5, 28.0], "elements": "O O O O O O O O O O Si O O Si O Si O Si Si Si O O Si O Si Si O O O O O O O O O Si Si Si Si O O O O Si Si Si Si O O O O O O Si O Si Si Si O Si Si O O O Si O O O O O O O Hf O O Hf O O O Hf Hf O Hf O Hf Hf Hf Hf O Hf O O Hf O O O Hf Hf Hf O O O O O O O O O O O O Hf Hf O Hf Hf O O O Hf O O Hf O O O O O Hf O O O O O O Hf O O Hf O O O O Hf Tm Tm O O O O O O Tm Tm", "tags": "0000001010011001100101110011100000010111111100110101001010111010101111111112112222111122112121221122222111122212112212111111212121221221221122221111111111", "positions_angstrom": [[5.554, 1.892, 6.386], [6.562, 4.452, 5.878], [10.26, 9.547, 7.823], [0.335, 1.472, 8.942], [4.855, 10.169, 7.75], [3.696, 0.195, 5.41], [1.116, 5.02, 10.277], [0.95, 10.071, 5.496], [0.108, 8.307, 12.872], [6.982, 8.707, 7.851], [5.445, 3.518, 6.68], [0.928, 6.344, 14.554], [4.036, -0.208, 11.046], [2.313, 3.588, 6.314], [0.058, 5.784, 8.089], [4.818, 6.719, 10.082], [2.094, 0.881, 12.478], [0.138, 5.9, 6.474], [1.889, 1.726, 8.546], [3.779, 8.11, 14.466], [4.656, 7.613, 8.655], [1.897, 6.718, 12.118], [0.547, 6.748, 13.036], [7.738, 3.719, 10.028], [2.177, 0.62, 5.87], [10.296, 10.442, 9.152], [6.39, 3.245, 12.369], [10.051, 0.1, 12.839], [7.394, 1.244, 11.191], [8.821, 9.131, 5.792], [3.919, 3.954, 6.222], [5.776, 3.847, 8.27], [0.394, 7.495, 6.124], [2.238, 0.575, 7.478], [6.264, 9.827, 5.61], [4.785, 9.23, 12.01], [7.304, 8.705, 6.238], [3.19, 1.154, 11.364], [10.676, 6.12, 9.62], [7.563, 7.195, 15.036], [8.678, 0.166, 9.316], [6.148, 5.799, 10.029], [4.925, 7.76, 11.304], [2.346, 5.351, 11.324], [7.601, 5.665, 6.32], [6.919, 4.729, 9.074], [7.627, 10.299, 10.471], [2.293, 8.318, 15.091], [7.612, 5.646, 7.942], [3.563, 5.738, 10.319], [9.173, 5.46, 5.873], [8.37, 9.216, 11.431], [2.057, 3.175, 7.861], [10.387, 9.056, 6.28], [0.372, 9.774, 10.505], [5.102, 0.3, 6.266], [5.1, 2.716, 13.183], [5.566, 8.991, 8.616], [2.514, 4.292, 12.48], [9.932, 9.367, 11.794], [7.59, 2.827, 11.393], [7.103, 7.134, 5.783], [4.698, 3.93, 14.275], [1.957, 2.213, 5.447], [9.193, 4.522, 13.263], [1.336, 4.87, 5.964], [6.222, 9.642, 9.977], [10.032, 7.322, 10.269], [4.186, 2.282, 11.954], [9.927, 5.736, 12.473], [2.745, 1.671, 9.892], [6.019, 9.666, 12.915], [1.256, 2.075, 16.878], [7.184, 9.272, 16.932], [4.576, 3.795, 17.866], [1.074, 6.549, 20.837], [4.8, 8.798, 15.536], [7.861, 6.521, 18.586], [8.073, 5.184, 22.313], [9.824, 3.884, 21.942], [4.576, 1.3, 20.84], [4.576, 5.181, 22.309], [9.937, 4.648, 18.254], [7.884, 1.179, 18.603], [6.3, 5.632, 14.863], [8.31, 7.578, 16.799], [6.322, 9.133, 21.939], [6.326, 3.888, 21.94], [10.128, 3.865, 14.373], [6.281, -0.045, 18.306], [6.322, 7.66, 20.547], [1.305, 0.957, 18.536], [1.073, 1.298, 20.841], [1.111, 6.222, 18.588], [1.072, 7.989, 22.362], [8.072, -0.069, 22.317], [4.268, 7.61, 17.247], [7.889, 2.36, 16.958], [9.822, 9.135, 21.94], [2.824, 2.41, 20.556], [9.824, 2.41, 20.554], [8.07, 7.99, 22.359], [4.577, 2.74, 22.366], [3.553, 8.976, 13.121], [2.393, 8.513, 17.622], [4.756, 9.062, 18.429], [6.602, 3.95, 16.225], [4.57, -0.069, 22.312], [9.824, 7.66, 20.55], [2.824, 7.661, 20.55], [8.962, 3.173, 12.232], [8.073, 6.548, 20.835], [2.826, 4.864, 18.261], [9.808, 5.94, 16.778], [4.573, 6.549, 20.835], [2.825, 3.884, 21.942], [8.1, 1.281, 15.192], [1.074, 5.18, 22.31], [4.483, 6.247, 18.769], [6.325, 5.041, 18.209], [0.784, 1.004, 15.237], [3.185, 1.037, 16.619], [1.006, 7.254, 16.599], [1.246, 3.655, 18.337], [8.074, 2.741, 22.367], [8.003, 3.902, 18.396], [9.821, 5.132, 20.354], [5.198, 1.555, 14.33], [8.074, 1.298, 20.842], [4.578, 1.059, 18.809], [1.073, 2.738, 22.37], [2.816, -0.118, 20.356], [6.022, 1.225, 16.715], [2.824, 5.133, 20.356], [9.819, -0.118, 20.357], [2.98, -0.159, 18.298], [4.573, 7.989, 22.363], [6.321, -0.117, 20.356], [4.524, 2.544, 16.177], [4.348, 6.577, 14.282], [1.07, -0.07, 22.314], [6.325, 5.132, 20.352], [6.326, 2.411, 20.553], [2.822, 9.136, 21.94], [1.47, 10.016, 13.881], [6.476, -0.205, 14.92], [9.838, 2.86, 16.932], [5.908, 6.396, 16.74], [10.035, 8.529, 16.513], [2.603, 3.447, 16.033], [7.7, 4.97, 13.656], [2.89, 6.061, 16.6], [9.741, 1.794, 14.034], [2.683, 4.966, 14.487]]}, "notes_on_the_results": {"known_limit": "Where our DFT code holds a lanthanide's 4f shell in the core, it uses pslibrary's PAW files with an added f projector. That projector was set by agreement with VASP, so a repeat in VASP isn't wholly independent. "}, "run_times": ["melt and quench of 2 cells with the learned potential PET-MAD, 64 runs (154 atoms): 1,906 to 5,126 s each on 4 vCPUs (AMD EPYC, Intel Xeon).", "r²SCAN relaxation in our DFT code, 128 runs (154 atoms): 114 to 823 s each on 16 vCPUs (AMD EPYC, Intel Xeon).", "HSE06 single point in our DFT code, 4 runs (154 atoms): 477 to 564 s each on 16 vCPUs (AMD EPYC)."]}